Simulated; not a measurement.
{"formula": "KFeS2", "space_group": "C2/c", "property": "magnetocrystalline anisotropy and orbital moments", "method": {"name": "r²SCAN with spin–orbit coupling, in the projected form, by second variation", "program": "dft", "known_error": "On insulators with first-row d³ or high-spin d⁵ ions in our tests, it missed the measured anisotropy by up to 0.35 meV per magnetic atom. On eight of those in the DFT code, second variation missed by up to 0.13 meV, which was half of that crystal's measured value, and gave the wrong sign for one with a tiny anisotropy. r²SCAN has no unique form for spins that can tilt. On 60 random magnets with small cells, in the DFT code but with older PAW data and coarser k-meshes, the spin–orbit part in its multicollinear form, which we trust less, differed from the projected form's by a median of 21%, and had the other sign for 6. In the projected form, second variation came within 10% of self-consistent runs for 56 of the 58 of those that had both."}, "notes": ["The anisotropy is for 0 K, and includes the dipolar energy. We haven't tested the orbital moments against measurements.", "The remaining notes are on the crystal's structure and ground state.", "r²SCAN can choose the wrong magnetic order, or give one to a crystal that really has none."], "caution": "Some of these results are doubtful; see the notes after them.", "structure": {"cell": {"a": 7.086, "b": 11.338, "c": 5.42, "beta": 113.23}, "sites": [["K", "4e", 0, 0.1423, 0.25], ["Fe", "4e", 0, 0.5036, 0.25], ["S", "8f", 0.1949, 0.3911, 0.1067]], "relaxed_in": "r²SCAN", "starting_structure": "a measured one from the Crystallography Open Database"}, "values": {"anisotropy_constant_MJ_per_m3": 0.05, "anisotropy_energy_meV_per_magnetic_atom": 0.031, "easy_axis": "b", "hard_axis": "[0.11 0 1]", "direction_is_clear_of_the_known_error": false, "orbital_moments_μB": {"spins along b": {"Fe": 0.032}, "spins along [1 0 0.35]": {"Fe": 0.032}}}, "measured": ["The measured direction of the moments is 13.6° from the 5.4 Å axis, by neutron diffraction (quoted by Mauger et al., Physical Review B, 1984).", "A measured direction is that of the real order, which may not be the calculated one, and can change with temperature."], "ground_state": {"method": "r²SCAN", "program": "dft", "energy_above_hull_meV_per_atom": 0, "magnetic_order": "antiferromagnetic"}, "notes_on_the_results": {"notes": ["In the calculated order, spins are opposed in all of the Fe–Fe pairs at 2.71 Å. The real crystal's pattern can be another.", "Spin–orbit coupling is added to the collinear state by second variation. In r²SCAN the spin moments within atomic spheres are Fe ±3.25 μB. Without spin–orbit coupling, and on a rough k-mesh, the gap is about 1.3 eV.", "The easiest direction comes out as b. Spins along [1 0 0.35] cost 0.0313 meV per magnetic atom more, and along [0.11 0 1], the hardest, 0.0695. The barrier between the first two is K = 0.050 MJ/m³. K is less than semilocal functionals usually miss by in an insulator, so which direction is easier isn't settled.", "In meV per magnetic atom, the energy along [1 0 0.35] less that along b is made of +0.0295 from spin–orbit coupling in second variation and +0.0018 from the dipolar fields between the atoms (without a sample's shape). Half the change in each element's spin–orbit energy is K −0.0008, Fe +0.0226, S +0.0073. That splits what two elements cause together equally between them, and would add up to the first part if second order were exact.", "Orbital moments are means over a site's atoms, projected on orthogonalised (Löwdin) atomic orbitals, in second variation, and positive where parallel to the atom's spin.", "The dipolar part is summed over the spin density of the run without spin–orbit coupling. It leaves out each atom's field on itself, taking an atom to be all the points that lie nearest to it. With touching spheres as the atoms, it would be +0.0024 meV per magnetic atom, in place of +0.0018.", "In its projected form, r²SCAN sees the spin density only along the direction that is being tested, so a tilt of the spins away from that direction has no exchange field.", "The finest k-mesh has 384 points, with a smearing of 0.05 eV. The directions are compared by their free energies at that smearing. The PAW data and the cutoff, of 561 eV, are the defaults of the DFT code.", "The remaining notes are on the crystal's structure and ground state.", "Without a U, the gap in r²SCAN of a compound with moments on an open d shell can be several times too narrow."]}, "run_times": {"this_property": ["r²SCAN single point (8 atoms, 48 k-points, spin-polarised): 16 s on 4 vCPUs (Intel Xeon).", "NumPy and SciPy, dipolar sum over the spin density: 5 s on 4 vCPUs (Intel Xeon).", "r²SCAN single point with force-theorem magnetic anisotropy, continued from the converged state, 2 runs (8 atoms, 48 k-points, spin-polarised): 47 s and 2.2 min (384-point k-mesh for the non-self-consistent bands) on 4 vCPUs (Intel Xeon).", "Together these used 13 vCPU-minutes."]}}